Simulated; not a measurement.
{"series": "Ru(CH3CH(CH2)CH3)Cl(CO)3* (CH3CH(CH2)CH3 is isobutyl, C4H9), on the clean faces of conductors", "what_changes": "the face", "about": "These values are gathered from the members' own records, and the series may have further members that aren't given here. A pair of members is compared in the methods that have both. The methods disagree on it if two put it in opposite orders, each by more than any stated margin, and it's otherwise too close to tell if one is within that margin. Signs are counted likewise. A percentage is null where the mean size is within the margin. Agreement between methods doesn't show that they're right.", "quantities": [{"quantity": "the energy of Ru(solid) + 7 CH4(g) + 3 H2O(g) + HCl(g) → Ru(CH3CH(CH2)CH3)Cl(CO)3* + 13 H2(g), in eV", "methods_and_checks": ["Plane-wave PAW DFT. rev-vdW-DF2 made the structures and vibrations, from starts that learned potentials proposed, and r²SCAN+rVV10, optB88-vdW and RPBE are single points on those structures. optB88-vdW is close kin to rev-vdW-DF2, so their agreement shows little, and RPBE has no dispersion, so it binds large fragments too weakly. A star marks what is adsorbed. Each fragment is alone in its cell on a clean face, where a film that grows is crowded and rough. Energies are electronic, with no zero-point energy unless they say so. Against 9 binding energies of H, O and small molecules on Ru, Rh and Ir, derived from measurements, the mean absolute error was 0.33 eV (29% of the mean size) in rev-vdW-DF2, 0.49 (43%) in r²SCAN+rVV10, 0.33 (29%) in optB88-vdW and 0.29 (25%) in RPBE. In rev-vdW-DF2, all of them were too strong. RPBE's error is mostly that of NH₃ and two alkanes, which it binds too weakly or not at all. In rev-vdW-DF2, 7 differences between them of over 0.2 eV (0.61 on average) were 25% off, and 100% had the right sign. So rev-vdW-DF2 missed our pass mark (0.2 eV and 25%, with differences under 50% off and 85% right in sign). Trends between faces are barely tested. No measured case had a halogen, a precursor or a large ligand, or was on Mo or a compound. In all 26 whole reactions that were checked against tabulated enthalpies (of metal halides, carbonyls and RuO₄), all four methods put the way from the gaseous precursor to the film too far uphill, by a mean 1.6 to 1.9 eV a molecule (47% to 57% of the mean size). Their spread doesn't show this error, and how it's shared among the steps is unknown."], "members": [{"member": "RuAl(100)", "rev-vdW-DF2": 5.4, "r²SCAN+rVV10": 6.38, "optB88-vdW": 4.82, "RPBE": 7.69}, {"member": "RuAl(110)", "note": "It has a ligand that touches its Ru only by another atom than the usual C, which is 2.55 Å away.", "rev-vdW-DF2": 3.93, "r²SCAN+rVV10": 4.29, "optB88-vdW": 3.78, "RPBE": 7.16}], "agreement": {"margin": 0.05, "all methods but RPBE": {"on_each_member's_sign": {"agree": 2, "disagree": 0}, "on_each_pair's_order": {"agree": 1, "disagree": 0}}, "all methods": {"on_each_member's_sign": {"agree": 2, "disagree": 0}, "on_each_pair's_order": {"agree": 1, "disagree": 0}}, "r²SCAN+rVV10 against rev-vdW-DF2": {"on_each_member's_sign": {"agree": 2, "disagree": 0}, "on_each_pair's_order": {"agree": 1, "disagree": 0}, "mean_difference": 0.67, "mean_absolute_difference_as_percent_of_the_mean_size": 14.4, "mean_absolute_difference_in_changes_between_members_as_percent_of_their_mean_size": 42.2}, "optB88-vdW against rev-vdW-DF2": {"on_each_member's_sign": {"agree": 2, "disagree": 0}, "on_each_pair's_order": {"agree": 1, "disagree": 0}, "mean_difference": -0.365, "mean_absolute_difference_as_percent_of_the_mean_size": 7.8, "mean_absolute_difference_in_changes_between_members_as_percent_of_their_mean_size": 29.3}, "RPBE against rev-vdW-DF2": {"on_each_member's_sign": {"agree": 2, "disagree": 0}, "on_each_pair's_order": {"agree": 1, "disagree": 0}, "mean_difference": 2.76, "mean_absolute_difference_as_percent_of_the_mean_size": 59.2, "mean_absolute_difference_in_changes_between_members_as_percent_of_their_mean_size": 63.9}}}]}